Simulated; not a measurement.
{"formula": "CsTeSe3", "space_group": "P2_1/c", "property": "point defect", "of": {"defect": "Br on Se's site", "site": ["Se", "4e", 0.3469, 0.0059, 0.7095]}, "method": {"name": "r²SCAN+rVV10 supercell at one k-point, searched from several starting structures in PBEsol, corrected for its size, and set against HSE06's band edges", "program": "VASP 6.6.1, with our DFT code for the band edges and the permittivity, and pydefect 0.10.1 for the correction", "known_error": "Twenty donors' levels were 0.15 eV from measured ones on average, but the seven deeper than 0.1 eV were 0.4 off and the worst 1.4; formation energies were 0.5 eV off for Schottky and Frenkel pairs, nearly all in halides, and a like calculation of neutral oxygen vacancies was 0.8 eV off."}, "notes": ["Charges from +1 to −1 were calculated, in a supercell of 60 atoms whose images lie 10.1 Å apart. There, at one mean-value k-point, away from Γ, VASP relaxed 13 defect structures with PBEsol, and then, with r²SCAN+rVV10, the best at each charge that the defect held. A relaxation stops, often at its first step in the second functional, once it is predicted to gain under 4 meV more in the first or 8 meV in the second, and that gain is counted. One that runs out of steps may have up to 50 meV left. The size correction (after Kumagai and Oba) uses a static permittivity of 8 to 23 by axis. Of three sites it is on the one that is lowest at a charge of +1, by 0.06 and 0.61 eV in PBEsol. Its other charges were started only there, and on another site its levels may differ.", "Br₂ is taken as no richer than at 1000 K and 1 bar, and all else is at 0 K.", "Only the nearest neighbours are listed, so longer bonds may be left out.", "The remaining notes are on the crystal's structure and ground state.", "Without spin–orbit coupling, a narrow gap in r²SCAN+rVV10 of a compound of Sb, Te, Hg or Tl can be too wide as well as too narrow."], "caution": "Some of these results are doubtful; see the notes after them.", "values": {"host_band_gap_eV": 1.3, "stable_charges": [1, -1], "further_charges_may_be_stable": true, "transition_levels": [{"charges": "+1/-1", "above_valence_band_eV": 0.35, "below_conduction_band_eV": 0.95}], "formation_energy_with_fermi_level_at_valence_band_top_eV": {"+1": 0.75, "-1": 1.46}, "formation_energy_with_fermi_level_in_mid_gap_eV": 0.8, "growth_for_these_energies": {"favours_the_defect": "most", "chemical_potentials_from_elements_at_0_K_eV": {"Br": -1.31, "Se": 0.0}, "in_equilibrium_with": ["solid TeSe₂ from the Materials Project", "solid CsBr from the Materials Project"]}}, "structure": {"cell": {"a": 7.44, "b": 6.756, "c": 13.426, "beta": 95.66}, "sites": [["Cs", "4e", 0.1384, 0.1104, 0.3568], ["Te", "4e", 0.3762, 0.5663, 0.6246], ["Se", "4e", 0.1151, 0.5975, 0.4678], ["Se", "4e", 0.3469, 0.0059, 0.7095], ["Se", "4e", 0.4528, 0.1982, 0.5798]], "relaxed_in": "r²SCAN+rVV10", "starting_structure": "a calculated one from the Materials Project"}, "ground_state": {"method": "r²SCAN+rVV10", "program": "our DFT code", "energy_above_hull_meV_per_atom": 0, "magnetic_order": "none"}, "notes_on_the_results": {"notes": ["Aligned by the mean electrostatic potential, HSE06's valence-band top lies 0.18 eV below r²SCAN+rVV10's, and its conduction-band bottom 0.24 eV above r²SCAN+rVV10's, whose gap is 0.89 eV with the supercell's settings. These values leave out spin–orbit coupling, which narrows the ground state's gap by 0.02 eV. Unless it is said below, a deep level stays put while those edges move, so its depth changes by that edge's shift.", "The level (+1/−1) takes more than one electron at once, but there the charge 0 lies 0.05 eV higher with its hole self-trapped (and its self-interaction taken out), so near that a negative U isn't shown.", "At a charge of +1, it has 1 Se at 2.91 Å and 2 Te at 3.24 to 3.29 Å, where Se had 1 Se at 2.37 Å and 2 Te at 2.91 to 3.20 Å, and lies 0.3 Å off the site, and one Se atom has moved 0.8 Å away from the defect's site. At a charge of −1, it has 2 Te at 3.13 to 3.17 Å, 2 Cs at 3.37 to 3.53 Å and 3 Se at 3.40 to 3.74 Å, where Se had 2 Se at 2.37 to 3.70 Å, 2 Te at 2.91 to 3.20 Å and 1 Cs at 3.69 Å, and lies 0.8 Å off the site.", "The following capture's numbers are only for information, and aren't settled, since one of its two states is never stable. At a charge of 0 the defect can capture an electron from the conduction-band bottom, which frees 1.00 eV. The atoms then move, by 10.1 amu^½ Å in mass-weighted distance, and give 0.53 eV to phonons, so the emission peaks at 0.48 eV. Of that relaxation, 0.09 eV is the correction for the cell's size, mostly for the ions' polarisation beyond it. The motion and its forces are only those within the cell. By the forces that set off that motion, the phonons' mean energy is 11 meV, and so the Huang–Rhys factor is 49. That makes the band 0.18 eV wide at half its height in the cold, and 0.39 eV at 300 K. The two states' parabolas cross 0.11 eV up, which is the classical barrier to capture without light. Any error in HSE06's gap passes into these energies. This capture is at the level (0/−1), 0.30 eV above the valence-band top and 1.00 eV below the conduction-band bottom. That isn't among the levels above, since the state at a charge of 0 misses being stable by 0.05 eV where it comes nearest. In that state the hole traps itself. 46% of its orbital is on one Se, with 17% on one Te and 8% on one Br nearby. The Se's bond to Te, of 2.55 Å, shortens by 0.02 Å, its bond to Se, of 2.66 Å, lengthens by 0.65 Å, and its 2 bonds to Cs, of 3.51 to 3.83 Å, change by between −0.23 and +0.17 Å. The Se moves 0.45 Å relative to those neighbours. A bond breaks between two Se, which part from 2.66 to 3.31 Å.", "With the Fermi level at the valence-band top, the formation energy is 1.16 eV at a charge of 0. By these runs that charge is never stable."]}, "run_times": {"this_property": ["Our DFT code, r²SCAN single point (20 atoms, 18 k-points): 13 s on 4 vCPUs (Intel Xeon 6975P-C).", "Our DFT code, r²SCAN single point (20 atoms, 60 k-points): 12 s on 16 vCPUs (AMD EPYC).", "Our DFT code, r²SCAN single point with band energies, 4 runs (20 atoms): from 16 s (18 k-points, bands at 10 k-points) to 97 s (18 k-points, bands at 26 k-points) on 4 vCPUs, summing to 4.0 min.", "Our DFT code, HSE06 single point with band energies (20 atoms, 24 k-points, bands at 3 k-points): 6.1 min on 32 vCPUs (Intel Xeon).", "Our DFT code, r²SCAN DFPT Γ-point phonons, permittivity and Born charges with their ground state (20 atoms, 36 k-points, further k-points of its own for the field's response): 4.0 min on 16 vCPUs (AMD EPYC).", "pydefect, finite-size charge corrections, 38 runs: 2 to 6 s each on 4 vCPUs (AMD EPYC), summing to 2.4 min.", "Its runs, timed or not, include those on the perfect crystal, and any on an element, but not those behind its hull of competing phases."]}}